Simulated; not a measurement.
{"formula": "Cs2Li2PuS4", "space_group": "C2/m", "property": "effective masses", "method": {"name": "r²SCAN+rVV10 without spin–orbit coupling or phonons, as the bare bands' conductivity masses, averaged over each edge's carriers at 300 K", "program": "The DFT code and BoltzTraP2 26.3.1", "known_error": "We have no test on magnets or on bands as narrow as its electrons', whose masses depend strongly on the functional, and whose real carriers often hop as small polarons."}, "notes": ["A carrier's mass is the harmonic mean over directions.", "The distance to the next band is the least at one k-point, among the states within 0.1 eV of the edge.", "A density-of-states mass is that of one band with both spins which would hold as many carriers.", "The moments are held in their order, which a real crystal may have lost at 300 K. Another order, even of nearly the same energy, can halve or double a heavy mass.", "In reality an actinide's 5f bands are much changed by spin–orbit coupling and by correlation, which are left out, so the figures for any edge that is made of them are only a rough guide.", "Coordinates of k are in the reciprocal axes of the conventional cell.", "The remaining notes are on the crystal's structure and ground state.", "A partly filled 5f shell has several states in r²SCAN, and a calculation can end in one that is up to 0.1 eV per atom above the lowest, with another gap and another ranking of the magnetic orders.", "r²SCAN puts the filled 5f levels of plutonium too high and the empty ones too low, so the real gap may be much wider than r²SCAN's.", "With spin–orbit coupling a gap in r²SCAN+rVV10 is usually too narrow, so it needn't be nearer the real one than the gap without.", "r²SCAN+rVV10 can choose the wrong magnetic order, or give one to a crystal that really has none."], "caution": "Some of these results are doubtful; see the notes after them.", "values": {"electron_mass_mₑ": 10, "electron_masses_by_direction_mₑ": {"along b": 4.1, "at 23° from c": 41, "at 10° from [101]": 44}, "electron_density_of_states_mass_mₑ": 7.1, "effective_density_of_conduction_states_at_300_K_per_cm3": 4.7e+20, "conduction_bottom_at": "near k = (0, 0.52, 0)", "distance_to_the_next_conduction_band_of_its_spin_eV": 0.06, "distance_to_the_conduction_bottom_of_the_other_spin_eV": 1.27, "hole_mass_mₑ": 1.7, "hole_masses_by_direction_mₑ": {"along b": 0.68, "at 8° from a": 3.4, "at 8° from the normal to the ab plane": 24}, "hole_density_of_states_mass_mₑ": 4.2, "effective_density_of_valence_states_at_300_K_per_cm3": 2.1e+20, "valence_top_at": "Γ", "distance_to_the_next_valence_band_of_its_spin_eV": 0.0, "distance_to_the_valence_top_of_the_other_spin_eV": 0.34}, "structure": {"cell": {"a": 14.944, "b": 4.147, "c": 7.87, "beta": 108.49}, "sites": [["Cs", "4i", 0.14, 0, 0.5625], ["Li", "4i", 0.3198, 0, 0.015], ["Pu", "2a", 0, 0, 0], ["S", "4i", 0.1887, 0, 0.1458], ["S", "4i", 0.4824, 0, 0.2143]], "relaxed_in": "r²SCAN+rVV10", "starting_structure": "a calculated one from the Alexandria database"}, "ground_state": {"method": "r²SCAN+rVV10", "program": "dft", "energy_above_hull_meV_per_atom": 0, "magnetic_order": "ferromagnetic", "kind_of_order_is_decided_in_this_method": false}, "notes_on_the_results": {"notes": ["HSE06 puts the valence top at zone-boundary point k = (1, 0, −0.5), so the holes' masses may differ from these.", "The gap of these bands, 0.77 eV, is well under HSE06's, 1.77, so their edges may be other states than the real ones, or have other shapes.", "The remaining notes are on the crystal's structure and ground state.", "The ground state's moments on plutonium are the spins alone, without the orbital moments that spin–orbit coupling brings. The real moments on plutonium, and their order, may be quite different, or they may vanish.", "The magnetic order is undecided, since the lowest states are too close to rank with confidence."]}, "run_times": {"this_property": ["r²SCAN+rVV10 single point with band energies, 6 runs (9 atoms, 216 k-points, spin-polarised): from 41 s (bands at 1 k-point) to 59 s (bands at 288 k-points) on 16 vCPUs (AMD EPYC), summing to 5.0 min.", "BoltzTraP2, band interpolation and Boltzmann transport (9 atoms, 7 bands, 580 irreducible k-points): 9 s on 4 vCPUs (AMD EPYC).", "Together these used 81 vCPU-minutes."]}}